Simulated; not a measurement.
{"formula": "LaVI5O16", "space_group": "P2_1/c", "property": "the band gap in the modified Becke–Johnson potential, a semilocal stand-in for a hybrid", "method": {"name": "the mBJ potential, starting from the crystal as relaxed in r²SCAN", "program": "VASP 6.6.1", "run_in": "mBJ", "in_general": "Tran and Blaha's potential (2009) is made for gaps. It is self-consistent on the ground state's structure and magnetic order, without spin–orbit coupling. In our tests against measured gaps, it erred by 0.2 eV without bias for 29 common s–p semiconductors, where r²SCAN was 0.55 too low. mBJ averaged 0.7 too low for wide-gap insulators, 0.4 for empty d shells and 1.3 for copper(I). Open d shells can be far off. VASP gives the potential and its levels, and our own scripts find the band edges.", "caveats": ["The authors of mBJ fitted its two parameters to the measured band gaps of 23 solids, and this crystal may have been among them."]}, "structure": {"cell": {"a": 7.521, "b": 18.117, "c": 12.679, "beta": 124.25}, "sites": [["La", "4e", 0.0128, 0.2343, 0.2591], ["V", "4e", 0.4965, 0.5009, 0.7688], ["I", "4e", 0.0238, 0.5052, 0.2424], ["I", "4e", 0.1272, 0.6296, 0.5519], ["I", "4e", 0.3176, 0.3254, 0.1004], ["I", "4e", 0.345, 0.6634, 0.0675], ["I", "4e", 0.4631, 0.1235, 0.065], ["O", "4e", 0.0004, 0.0945, 0.2038], ["O", "4e", 0.0511, 0.1763, 0.4525], ["O", "4e", 0.1004, 0.0511, 0.8786], ["O", "4e", 0.1752, 0.6598, 0.8957], ["O", "4e", 0.2044, 0.6977, 0.4786], ["O", "4e", 0.2142, 0.6819, 0.6938], ["O", "4e", 0.2544, 0.194, 0.978], ["O", "4e", 0.2685, 0.2204, 0.7082], ["O", "4e", 0.2876, 0.0774, 0.6296], ["O", "4e", 0.3082, 0.5227, 0.2967], ["O", "4e", 0.319, 0.5639, 0.0853], ["O", "4e", 0.3134, 0.5158, 0.7976], ["O", "4e", 0.3525, 0.0879, 0.1526], ["O", "4e", 0.347, 0.686, 0.3112], ["O", "4e", 0.3636, 0.5709, 0.6148], ["O", "4e", 0.3943, 0.1673, 0.41]], "relaxed_in": "r²SCAN", "starting_structure": "a measured one from the Crystallography Open Database"}, "values": {"band_gap_in_mBJ_in_eV": 2.94, "excess_of_the_least_direct_gap_over_the_band_gap_in_mBJ_in_eV": 0.01}, "notes_on_the_results": {"notes": ["Band gap in mBJ, by VASP, on the structure and in the magnetic order that r²SCAN gave: 2.94 eV, indirect, from the zone-boundary point k = (0.5, 0, −0.5) to the zone-boundary point k = (0.5, 0, 0). At their nearest, the two edges' k-points lie 0.30 Å⁻¹ apart. Both edges belong to the majority spin. The least direct gap within one spin is 2.96 eV, at a point near k = (0.43, 0.08, −0.68). Here k is in the reciprocal axes of the conventional cell.", "The potential's strength c, which follows from the cell's mean of |∇ρ|/ρ, is 1.42. Becke and Johnson's own potential has c = 1.", "Band gap in r²SCAN itself, by our DFT code in the ground state: 1.56 eV, indirect, from the zone-boundary point k = (0.5, 0, −0.5) to the zone-boundary point k = (0.5, 0, 0).", "Moments within atomic spheres in mBJ: V 0.69 μB (r²SCAN has 0.70)."]}, "run_times": {"this_calculation": ["VASP, mBJ ground state and band-edge search, including its r²SCAN start, unfinished (92 atoms, 6 k-points, spin-polarised): 4.1 h on 60 vCPUs (AMD EPYC).", "VASP, mBJ ground state and band-edge search, including its r²SCAN start (92 atoms, 6 k-points, spin-polarised): 8.5 h on 60 vCPUs (AMD EPYC).", "Together these used 752 vCPU-hours."]}}